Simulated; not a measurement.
{"formula": "VPdAu6", "space_group": "P4/mmm", "property": "orbital make-up of the electronic states", "method": {"name": "r²SCAN, with Löwdin's projections of the states", "program": "our DFT code", "known_error": "In our tests on 61 crystals, our DFT code and VASP agreed within 0.05 eV on a centre and 1 point on a share nine times in ten, but another choice of orbitals often changes a share by 10 to 60% of itself, and typically moves a centre by 0.1 eV, or by 0.3 for an early metal's d and 0.7 for a metal's p."}, "notes": ["Our DFT code projects the states on free atoms' orbitals, made orthogonal by Löwdin's method, and our own script averages over energy, so counts and shares are approximate.", "A shell's centre is the mean energy of the middle 80% of its filled states, over all its element's atoms, and its marks are the means around their 10% and 90% points. Its count includes its share of the bonds, so a formally empty shell has one too.", "Energies are from the Fermi level, and states are counted down to −12 eV, or −17 for V 3d. A shell may have gaps between its marks, so its centre is a mean and needn't be a level. Weight in a distant band can pull a mark far out, and the centre too.", "Densities of states are of both spins, and are converged to about 5%, except beside narrow peaks and in dips. Those at the Fermi level are averaged over about 0.1 eV, so beside a steep edge they take in its tail.", "The rest of the states lies in shells that aren't named, such as most elements' outer s, or in no orbital, as between the atoms. Most metals' empty p shells aren't projected on, so their neighbours' counts and shares take in part of that weight.", "These states are calculated without spin–orbit coupling, which would split Au 5d.", "The remaining notes are on the crystal's structure and ground state.", "r²SCAN can give a metal moments that are too large, or that the real one lacks, and can choose the wrong order."], "caution": "The crystal's structure or ground state is in some doubt; see the notes after the results.", "values": {"filled_shells": {"V 3d": {"electrons_per_atom": 3.8, "centre_eV": -1.27, "lower_mark_eV": -5.1, "upper_mark_eV": -0.1}, "Pd 4d": {"electrons_per_atom": 9.5, "centre_eV": -2.02, "lower_mark_eV": -4.8, "upper_mark_eV": -1.1}, "Au 5d": {"electrons_per_atom": 9.7, "centre_eV": -4.44, "lower_mark_eV": -6.2, "upper_mark_eV": -2.3}}, "states_at_the_fermi_level_per_eV_per_atom": 0.58, "mean_states_per_eV_per_atom_in_ranges_from_the_fermi_level": {"−1.5 to 0 eV": 0.92, "−0.3 to 0 eV": 0.71, "0 to 0.3 eV": 0.45, "0 to 1.5 eV": 0.41}, "shares_at_the_fermi_level_percent": {"V 3d": 43, "Au 5d": 25, "Pd 4d": 3, "the rest": 29}, "states_at_the_fermi_level_per_eV_per_atom_of_its_element": {"V 3d": 1.99, "Pd 4d": 0.13, "Au 5d": 0.2}}, "structure": {"cell": {"a": 5.898, "c": 3.902}, "sites": [["V", "1a", 0, 0, 0], ["Pd", "1c", 0.5, 0.5, 0], ["Au", "2f", 0, 0.5, 0], ["Au", "4k", 0.2462, 0.2462, 0.5]], "relaxed_in": "r²SCAN", "starting_structure": "a calculated one from the Alexandria database"}, "ground_state": {"method": "r²SCAN", "program": "our DFT code", "energy_above_hull_meV_per_atom": 58, "magnetic_order": "antiferromagnetic"}, "notes_on_the_results": {"notes": ["Within 1.5 eV of the Fermi level the density of states, per eV and atom and averaged over about 0.1 eV, is highest (2.20) at −1.45 eV. It stays above half of that from −1.63 to −1.23 eV, which reaches beyond those 1.5 eV. Within 1.5 eV of the Fermi level it is lowest (0.28) at +0.60 eV.", "The remaining notes are on the crystal's structure and ground state.", "In its magnetic order, a distortion strains the crystal by up to 0.6%, which is averaged out in the structure that is given."]}, "run_times": {"this_property": ["Our DFT code, r²SCAN single point with density of states (16 atoms, 6×6×6 k-mesh, 1,100-point k-mesh for the density of states, spin-polarised): 84 s on 16 vCPUs (AMD EPYC)."]}}